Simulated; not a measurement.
{"formula": "MgNiIrIn", "space_group": "F-43m", "property": "relaxed structure and formation energy", "method": {"name": "r²SCAN", "program": "our DFT code", "known_error": "On magnetic metals in our tests, it missed measured formation enthalpies by 0.08 eV per atom and volumes by 2% on average. Its competing phases and elements may have used any of our builds. Put on one zero, their energies agreed within 0.13 meV per atom in nine of ten, but about one magnetic run in fifty ended in another state."}, "notes": ["A learned potential took the relaxation's first steps, and DFT finished it. No distortion of lower symmetry was looked for, except any that an order of spins or orbitals brings, so the crystal may be unstable against one.", "The values with spin–orbit coupling rest on a further run, with no atom moved and the spins started along c. All the others leave it out. In our tests on six compounds, our DFT code and VASP differed by 0.01 eV per atom on average in the coupling's effect on the formation energy.", "The hull is built from a list of measured and predicted phases of these elements, in the same method. Most of those were relaxed by a learned potential and then loosely by DFT, which in a few left the potential's cell as it was.", "In our tests the cohesive energies of 22 transition metals missed by 0.4 eV per atom on average, and a compound carries its elements' errors in proportion.", "The states at the Fermi level are averaged over about 0.1 eV.", "The formation energy is relative to hcp Mg, ferromagnetic fcc Ni, fcc Ir and tetragonal In.", "Our list of phases has no other structure of this formula, so none was compared.", "r²SCAN can give a metal moments that are too large, or that the real one lacks, and can choose the wrong order."], "caution": "Some of these results are doubtful; see the notes after them.", "values": {"formation_energy_eV_per_atom": -0.268, "energy_above_hull_meV_per_atom": 51, "cohesive_energy_eV_per_atom": 4.24, "band_gap_eV": 0.0, "states_at_fermi_level_per_eV_per_atom": 0.36, "unenhanced_sommerfeld_coefficient_mJ_per_K2_per_mol_of_atoms": 0.85, "density_g_per_cm3": 10.61, "volume_Å3_per_atom": 15.26, "magnetic_order": "antiferromagnetic", "kind_of_order_is_decided_in_this_method": false, "net_moment_μB_per_formula_unit": 0.0, "formation_energy_with_spin_orbit_eV_per_atom": -0.256, "band_gap_with_spin_orbit_eV": 0.0, "states_at_fermi_level_with_spin_orbit_per_eV_per_atom": 0.37, "dimensions_of_bonding": 3, "is_polar": false, "nearest_neighbours_Å": {"Mg–Ir": 2.71, "Mg–Ni": 2.71, "Ni–In": 2.71}, "neighbours": {"Mg": "4 Ni at 2.71 Å, 4 Ir at 2.71 Å and 6 In at 3.12 Å", "Ni": "4 Mg at 2.71 Å, 4 In at 2.71 Å and 6 Ir at 3.12 Å", "Ir": "4 Mg at 2.71 Å, 4 In at 2.71 Å and 6 Ni at 3.12 Å", "In": "4 Ni at 2.71 Å, 4 Ir at 2.71 Å and 6 Mg at 3.12 Å"}, "lowest_mixture_of_other_formulas": [{"formula": "MgIrIn", "space_group": "P4_2/mmc", "share_of_atoms": 0.321, "formation_energy_eV_per_atom": -0.412, "structure_is_by_analogy": true}, {"formula": "NiIn", "space_group": "P6/mmm", "share_of_atoms": 0.286, "formation_energy_eV_per_atom": -0.222, "structure_is_from": "the Materials Project"}, {"formula": "Mg2Ni3Ir", "space_group": "P6_3/mmc", "share_of_atoms": 0.214, "formation_energy_eV_per_atom": -0.262, "structure_is_by_analogy": true}, {"formula": "Mg2Ir3", "space_group": "C2/m", "share_of_atoms": 0.179, "formation_energy_eV_per_atom": -0.377, "structure_is_from": "the Materials Project"}], "energy_above_that_mixture_meV_per_atom": 51}, "structure": {"cell": {"a": 6.25}, "sites": [["Mg", "4a", 0, 0, 0], ["Ni", "4c", 0.25, 0.25, 0.25], ["Ir", "4d", 0.75, 0.75, 0.75], ["In", "4b", 0.5, 0.5, 0.5]], "relaxed_in": "r²SCAN", "before_relaxation": {"source": "a calculated one from the Alexandria database", "space_group": "F-43m", "cell": {"a": 6.309}, "sites": [["Mg", "4a", 0, 0, 0], ["Ni", "4c", 0.25, 0.25, 0.25], ["Ir", "4d", 0.75, 0.75, 0.75], ["In", "4b", 0.5, 0.5, 0.5]]}}, "notes_on_the_results": {"notes": ["The magnetic order is undecided, since the lowest states are too close to rank with confidence.", "In its magnetic order, a distortion strains the crystal by up to 0.6%, which is averaged out in the structure that is given."]}, "run_times": {"relaxation_and_ground_state": ["The learned potential PET-OMat, first guess at the structure, which DFT may not use (4 atoms): 8 s on 4 vCPUs (AMD EPYC).", "Our DFT code, r²SCAN single point, 6 runs: from 5 s (4 atoms, 5×5×5 k-mesh, spin-polarised) to 44 s (16 atoms, 128 k-points, spin-polarised, light settings) on 4 vCPUs (AMD EPYC), summing to 89 s.", "Our DFT code, r²SCAN single point, 2 runs (spin-polarised): 19 s (8 atoms, 1,728 k-points) and 34 s (16 atoms, 128 k-points, light settings) on 16 vCPUs (AMD EPYC).", "Our DFT code, r²SCAN relaxation (4 atoms, 9×9×9 k-mesh, spin-polarised, 4 steps): 14 s on 4 vCPUs (AMD EPYC).", "Our DFT code, r²SCAN relaxation, 3 runs (spin-polarised, 4 steps): from 12 s (4 atoms, 3,456 k-points) to 30 s (8 atoms, 1,728 k-points) on 16 vCPUs (AMD EPYC), summing to 55 s.", "Our DFT code, r²SCAN single point (8 atoms, 256 k-points, spin-polarised, light settings): 38 s on 4 vCPUs (AMD EPYC).", "Our DFT code, r²SCAN single point with band energies (8 atoms, 1,728 k-points, bands at 186 k-points, spin-polarised): 27 s on 16 vCPUs (AMD EPYC).", "Our DFT code, r²SCAN single point with density of states (8 atoms, 245 k-points, 1,960-point k-mesh for the density of states, spin-polarised): 16 s on 16 vCPUs (AMD EPYC).", "Our DFT code, r²SCAN+SOC single point with density of states (8 atoms, 245 k-points, 1,960-point k-mesh for the density of states): 32 s on 16 vCPUs (AMD EPYC).", "Together these used 59 vCPU-minutes."]}}